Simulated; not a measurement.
{"formula": "Mg2Ga5Al", "space_group": "Pbam", "property": "plasma frequency and Fermi velocity", "method": {"name": "r²SCAN", "program": "The DFT code and BoltzTraP2 26.3.1", "known_error": "In our tests on 28 metals, its plasma frequencies missed the measured ones by 13% in the median and were mostly too high, most of all in the magnets Fe and FeSn, at 1.7 and 2.6 times the measured."}, "notes": ["BoltzTraP2 interpolated the bands from 6054 irreducible k-points. The sums over the Fermi surface are at 300 K, without spin–orbit coupling. The plasma frequency is Drude's, unscreened. All electrons are taken to have one mean free path λ, which isn't calculated. Correlations that make electrons heavier are left out."], "values": {"plasma_frequency_eV": 8.15, "rms_fermi_velocity_1e5_m_per_s": 11.8, "resistivity_times_mean_free_path_1e-16_ohm_m2": 9.28, "lowest_plasma_frequency_eV": 7.74, "highest_plasma_frequency_eV": 8.43, "resistivity_times_mean_free_path_along_best_axis_1e-16_ohm_m2": 8.79, "resistivity_times_mean_free_path_along_worst_axis_1e-16_ohm_m2": 10.2}, "structure": {"cell": {"a": 5.783, "b": 11.65, "c": 4.19}, "sites": [["Mg", "4g", 0.2311, 0.1314, 0], ["Ga", "2b", 0, 0, 0.5], ["Ga", "4g", 0.232, 0.3826, 0], ["Ga", "4h", -0.0062, 0.2559, 0.5], ["Al", "2d", 0, 0.5, 0.5]], "relaxed_in": "r²SCAN", "starting_structure": "a calculated one from the Alexandria database"}, "ground_state": {"method": "r²SCAN", "program": "dft", "energy_above_hull_meV_per_atom": 84, "magnetic_order": "none"}, "notes_on_the_results": {"notes": ["The plasma frequency is 8.43 eV along a, 8.28 along c and 7.74 along b, with a root mean square of 8.15. On their own k-mesh, these sums have 0.32 states per eV and atom at the Fermi level.", "The resistivity times λ is 8.79 × 10⁻¹⁶ Ω m² along c, 8.94 along a and 10.2 along b, with a harmonic mean of 9.28."]}, "run_times": {"this_property": ["r²SCAN single point with band energies, 15 runs (16 atoms, 180 k-points): from 10 s (bands at 56 k-points) to 70 s (bands at 1,513 k-points) on 16 vCPUs (AMD EPYC), summing to 9.4 min.", "BoltzTraP2, band interpolation and Boltzmann transport, 5 runs (16 atoms): from 14 s (9 bands, 56 irreducible k-points) to 46 s (12 bands, 2,208 irreducible k-points) on 4 vCPUs (Intel Xeon), summing to 2.1 min.", "BoltzTraP2, band interpolation and Boltzmann transport (16 atoms, 12 bands, 6,054 irreducible k-points): 2.3 min on 32 vCPUs (Intel Xeon).", "Together these used 3.9 vCPU-hours."]}}